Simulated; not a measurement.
{"formula": "Cs2ZnGe2O6", "space_group": "C222_1", "property": "spin–orbit splittings at the band edges", "method": {"name": "r²SCAN with spin–orbit coupling", "program": "dft", "known_error": "In our tests on 11 semiconductors with no atom heavier than tellurium, r²SCAN's split-off energies were typically 5% under the measured ones (in Carrier and Wei, arXiv:cond-mat/0403409), while its gaps are usually too narrow, and its spin splittings have had only one test against measurement (Sakano et al., arXiv:1205.3005)."}, "notes": ["The bands, and so the gap, were made self-consistent with spin–orbit coupling, with no atom moved.", "The remaining notes are on the crystal's structure and ground state.", "The gap in r²SCAN is typically 20 to 30% too narrow, by our tests."], "values": {"r²SCAN_gap_without_the_coupling_eV": 3.74, "r²SCAN_gap_with_the_coupling_eV": 3.74, "valence_top_at": "Γ", "conduction_bottom_at": "Γ", "valence_spin_splitting_meV": 0, "valence_spin_splitting_coefficient_α_eV_Å": "under 0.05", "conduction_spin_splitting_meV": 0, "conduction_spin_splitting_coefficient_α_eV_Å": "under 0.05"}, "structure": {"cell": {"a": 6.939, "b": 9.976, "c": 11.096}, "sites": [["Cs", "8c", 0.1163, 0.1722, 0.0787], ["Zn", "4b", 0, 0.8144, 0.25], ["Ge", "8c", 0.1518, 0.4781, 0.8591], ["O", "4a", 0.5261, 0, 0], ["O", "4b", 0, 0.4448, 0.25], ["O", "8c", 0.137, 0.071, 0.6353], ["O", "8c", 0.1804, 0.3082, 0.8327]], "relaxed_in": "r²SCAN", "starting_structure": "a guess, made by putting other elements into another crystal's structure, and relaxing or resizing it with learned potentials"}, "ground_state": {"method": "r²SCAN", "program": "dft", "energy_above_hull_meV_per_atom": 0, "magnetic_order": "none"}, "notes_on_the_results": {"notes": ["Without the coupling, neither edge is a threefold level that lies clear of the other bands, so no split-off energy is given.", "Spins at the valence edge: the band's two branches lie within 1 meV of each other. Near Γ they have no splitting that is linear in k, or one with a coefficient under 0.05 eV Å. The fit gives about 0.018, which is too small to be resolved here.", "Spins at the conduction edge: the band's two branches lie within 1 meV of each other. Near Γ they have no splitting that is linear in k, or one with a coefficient under 0.05 eV Å."]}, "run_times": {"this_property": ["r²SCAN+SOC single point with band energies (22 atoms, 24 k-points, with a search for the band edges over many further k-points): 98 s on 16 vCPUs (Intel Xeon)."]}}